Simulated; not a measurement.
{"material": "amorphous SiO₂/largely crystalline HfO₂ with an oxide layer of 75% Y and 25% Gd", "family": "dipole layers between amorphous silica and largely crystalline hafnia", "design": {"dopant": "Y", "codopant": "Gd", "share": 25}, "added_cations_1e14_per_cm2": {"Gd": 1.81, "Y": 5.44}, "method": "Learned potentials made this structure. NEP89 quenched the two films, and PET-MAD relaxed them, and then, with every mass set to 25 u, melted the middle of the stack at 5000 K, held it at 3200 K for 4.5 ps, cooled it to 1400 K in 9 ps and then to 100 K, and relaxed it. r²SCAN in VASP at 420 eV (PAW, Γ point, dipole correction) then relaxed it for up to 12 steps, towards 0.12 eV/Å. Atoms tagged 0 stayed where the potentials put them, and those tagged 2 moved as one body. A threshold shift is the vacuum step of a blank, which is the same stack with a layer of HfO₂, less this stack's. The learned potential is poor for open 4f shells, so it melted Y in place of Gd, and only the DFT relaxation tells the two apart. There Gd is trivalent, with its 4f electrons held in the core, so their levels are left out of the gap. Our DFT code has no PAW file of Eu, Gd or Yb with 4f in the core, so VASP calculated these cells. The undoped ones are our DFT code's.", "check_against_measurements": "This method missed its check: for six elements, differences between mean shifts were 0.32 V off, where 0.25 was allowed and predicting no change gives 0.44. That supports a large change's direction, and not its size. The other quantities are unchecked. Measured with Gd alone, in other stacks: about −0.35 V from a cap of unknown dose, though +0.11 V without the gate's silicon overlayer (Caraveo-Frescas et al., Applied Physics Letters, 2012). Measured with Y alone, in other stacks: −0.14 V for 0.1 nm of its oxide, and −0.22 V for 0.7 nm (Zheng et al., IEEE Transactions on Electron Devices, 2022).", "limits": "There is no silicon channel, gate metal or fixed charge, and the layer was put at the interface by hand. The potentials have no explicit long-range electrostatics. PET-MAD's energies favour large dipoles more than r²SCAN's do, so it probably exaggerates differences between layers. The slab's free faces can set its gap. The melt's height is fixed by an assumed volume for each oxide, which the added thickness mostly repeats.", "note": "This is one small glass. Its step scatters from glass to glass by 0.6 to 1.2 V, depending on the layer, so only the mean of many is a prediction. A state's shares are of its weight inside VASP's PAW spheres, and another division would give other shares.", "zero_of_the_shifts": "The blank only adds HfO₂ to HfO₂, which should shift nothing, yet its vacuum step lies 0.26 ± 0.05 V from that of the stack with no layer, for an unknown cause. So the zero of these shifts is unsure by about that much, and those from the blank were mostly more negative than the measured ones.", "threshold_shift_of_all_cells_V": {"mean": -0.417, "standard_error": 0.066, "cells": 128, "mean_from_the_stack_with_no_layer": -0.152}, "r2SCAN": {"vacuum_step_hafnia_less_silica_eV": -0.586, "slab_gap_eV": 4.247, "highest_filled_state_shares": {"O": 0.95, "Si": 0.0, "Hf": 0.05, "Y": 0.0, "Gd": 0.01}, "lowest_empty_state_shares": {"O": 0.22, "Si": 0.03, "Hf": 0.45, "Y": 0.25, "Gd": 0.05}, "threshold_shift_V": -0.148, "largest_force_left_eV_per_angstrom": 0.12, "dopants": {"Gd": {"effective_coordination_number": 6.09, "oxygen_bond_angstrom": 2.352, "share_of_its_oxygens_on_Si": 0.31, "share_of_its_oxygens_on_Hf": 0.77}, "Y": {"effective_coordination_number": 5.32, "oxygen_bond_angstrom": 2.289, "share_of_its_oxygens_on_Si": 0.5, "share_of_its_oxygens_on_Hf": 0.58}}, "Si_O_Si_bridges": 43, "oxygens_on_one_Si": 10, "O_O_bonds": 0}, "structure_from_the_learned_potentials": {"cell_angstrom": [10.5, 10.5, 29.0], "elements": "O O Si O O O O O O O Si O O O Si Si O O Si Si O O Si Si O O Si O Si Si O Si Si Si Si Si O Si Si O Si O Si O O O O O Si O O O O O O Si O O O O O O O Si O O Si O O O O O O Hf Hf Hf O O O Hf O O O O O Hf O O O Hf Hf Hf O O O Hf O O O O O Hf O O O O O O O Hf O O O O Hf O Hf O O Hf Hf O O O Hf O O O O O Hf O Hf Hf Hf Hf O Hf O O O Hf O Hf O O Y O O O Y Y O O O Gd O O O Y O Gd Y Y", "tags": "10100010110100101111011010000011100011111111101011110000100000100001011122112221211122111112122221211212212122121111121221112222222111121112222111111111111111111111", "positions_angstrom": [[8.428, 8.797, 10.165], [10.096, 2.97, 6.218], [1.095, 9.633, 11.278], [10.276, 7.886, 8.341], [8.275, 9.634, 7.698], [0.673, 5.413, 7.459], [8.255, 4.625, 10.594], [6.567, 9.819, 5.553], [1.291, 6.3, 9.908], [8.258, 0.006, 12.215], [7.968, 6.648, 6.567], [4.721, 2.805, 13.417], [10.433, 0.871, 7.762], [6.603, 4.826, 8.559], [5.939, 3.466, 12.575], [10.237, 1.318, 6.208], [4.175, 10.076, 15.496], [9.447, 2.071, 13.5], [8.54, 1.623, 12.273], [2.409, 5.595, 10.863], [8.426, 7.992, 5.711], [3.424, 1.828, 11.206], [2.713, 10.172, 14.807], [3.906, 7.888, 8.117], [3.688, 6.563, 11.168], [9.047, 0.356, 5.583], [1.273, 0.52, 8.593], [5.052, 3.951, 6.737], [8.095, 9.594, 6.085], [8.754, 8.41, 8.649], [5.771, 3.979, 11.038], [3.853, 8.208, 11.133], [3.13, 2.646, 9.821], [2.573, 0.771, 6.053], [4.541, 2.48, 7.188], [5.128, 10.182, 6.218], [2.421, 8.807, 11.586], [0.883, 4.118, 12.831], [8.732, 9.022, 11.723], [6.343, 4.697, 13.557], [6.74, 5.033, 10.161], [4.941, 8.651, 12.223], [2.408, 1.486, 12.411], [2.857, 4.203, 10.155], [1.902, 5.329, 12.4], [2.347, 10.496, 7.489], [3.197, 0.512, 13.459], [4.578, 6.407, 7.968], [9.425, 3.577, 10.274], [0.09, 3.939, 11.394], [6.468, 6.495, 10.671], [8.986, 2.081, 10.764], [7.896, 7.128, 8.136], [5.435, 1.147, 6.9], [3.135, 2.264, 6.392], [9.962, 4.317, 7.18], [8.041, 8.0, 12.758], [4.354, 2.448, 8.794], [2.32, 7.533, 7.878], [6.473, 6.124, 6.21], [8.878, 5.3, 6.457], [1.109, 0.936, 5.373], [4.112, 8.571, 9.577], [0.96, 6.769, 8.353], [9.624, 3.639, 8.627], [4.681, 8.892, 7.103], [5.628, 5.337, 7.36], [1.792, 1.927, 9.241], [3.78, 10.468, 5.294], [10.336, 8.861, 11.897], [1.756, 2.748, 13.156], [0.965, 9.902, 9.694], [5.701, 5.73, 21.695], [6.956, 2.228, 23.277], [8.43, 4.028, 18.36], [5.829, 2.311, 19.448], [8.424, 5.732, 21.882], [5.702, 2.228, 21.695], [5.664, 0.479, 23.652], [3.291, 7.421, 18.343], [5.662, 7.485, 23.651], [9.862, 0.547, 20.016], [1.837, 0.45, 19.691], [9.736, 5.704, 18.119], [0.409, 3.98, 23.643], [9.54, 7.48, 22.17], [1.786, 7.492, 19.758], [9.76, 7.461, 20.07], [7.276, 8.435, 17.115], [5.412, 8.456, 16.089], [0.479, 9.255, 16.291], [6.958, 9.227, 23.277], [1.735, 2.374, 17.876], [3.176, 2.231, 21.891], [5.704, 9.225, 21.693], [9.538, 3.98, 22.169], [0.41, 0.48, 23.644], [6.889, 0.431, 18.875], [8.426, 9.229, 21.883], [4.509, 3.932, 19.996], [6.254, 1.881, 15.399], [4.288, 7.483, 22.181], [3.666, 7.325, 16.234], [8.105, 7.478, 23.7], [2.85, 3.98, 23.703], [4.524, 7.49, 20.042], [5.662, 3.982, 23.652], [1.935, 9.116, 17.781], [8.103, 3.98, 23.695], [1.701, 9.229, 23.277], [9.756, 3.792, 19.932], [0.408, 7.48, 23.644], [4.676, 9.069, 18.003], [6.7, 9.832, 15.079], [5.908, 5.709, 19.595], [6.894, 2.843, 17.731], [0.643, 2.154, 19.598], [0.452, 5.724, 21.687], [10.24, 7.523, 15.719], [1.702, 5.728, 23.275], [6.957, 5.73, 23.276], [1.784, 4.063, 19.762], [4.602, 0.497, 20.012], [7.051, 7.597, 19.726], [9.539, 0.481, 22.171], [3.174, 9.233, 21.891], [2.85, 0.481, 23.706], [3.174, 5.732, 21.889], [0.449, 2.228, 21.689], [8.105, 0.479, 23.698], [4.29, 0.481, 22.182], [7.257, 5.691, 17.986], [8.516, 7.381, 18.364], [0.612, 9.289, 19.599], [5.898, 9.337, 19.603], [4.29, 3.983, 22.18], [9.846, 9.012, 18.033], [3.133, 3.996, 18.209], [3.247, 4.292, 16.057], [0.451, 9.225, 21.689], [8.422, 2.229, 21.883], [1.703, 2.23, 23.275], [2.848, 7.48, 23.704], [0.662, 5.767, 19.561], [1.735, 0.622, 15.721], [6.354, 7.167, 14.905], [1.906, 6.023, 15.597], [7.064, 3.981, 19.93], [1.898, 5.843, 17.791], [0.427, 4.467, 14.349], [0.123, 2.229, 15.33], [7.668, 0.926, 16.798], [1.86, 8.828, 14.698], [9.387, 2.612, 17.085], [4.412, 2.396, 17.92], [5.334, 3.76, 15.529], [1.143, 0.599, 11.954], [4.47, 5.683, 18.192], [9.493, 10.446, 15.665], [6.128, 6.835, 12.719], [6.979, 2.154, 12.513], [3.185, 0.562, 18.014], [8.289, 8.335, 14.962], [5.575, 0.659, 13.804]]}, "structure_after_r2SCAN": {"cell_angstrom": [10.5, 10.5, 29.0], "elements": "O O Si O O O O O O O Si O O O Si Si O O Si Si O O Si Si O O Si O Si Si O Si Si Si Si Si O Si Si O Si O Si O O O O O Si O O O O O O Si O O O O O O O Si O O Si O O O O O O Hf Hf Hf O O O Hf O O O O O Hf O O O Hf Hf Hf O O O Hf O O O O O Hf O O O O O O O Hf O O O O Hf O Hf O O Hf Hf O O O Hf O O O O O Hf O Hf Hf Hf Hf O Hf O O O Hf O Hf O O Y O O O Y Y O O O Gd O O O Y O Gd Y Y", "tags": "10100010110100101111011010000011100011111111101011110000100000100001011122112221211122111112122221211212212122121111121221112222222111121112222111111111111111111111", "positions_angstrom": [[8.396, 8.838, 10.134], [10.096, 2.97, 6.218], [1.066, 9.613, 11.256], [10.276, 7.886, 8.341], [8.275, 9.634, 7.698], [0.673, 5.413, 7.459], [8.22, 4.531, 10.608], [6.567, 9.819, 5.553], [1.283, 6.306, 9.911], [8.251, -0.025, 12.23], [7.968, 6.648, 6.567], [4.713, 2.677, 13.289], [10.433, 0.871, 7.762], [6.603, 4.826, 8.559], [5.927, 3.394, 12.505], [10.237, 1.318, 6.208], [4.145, 10.01, 15.305], [9.478, 2.086, 13.475], [8.575, 1.598, 12.261], [2.381, 5.589, 10.878], [8.426, 7.992, 5.711], [3.406, 1.785, 11.12], [2.716, 10.048, 14.56], [3.906, 7.888, 8.117], [3.664, 6.551, 11.199], [9.047, 0.356, 5.583], [1.273, 0.52, 8.593], [5.052, 3.951, 6.737], [8.095, 9.594, 6.085], [8.754, 8.41, 8.649], [5.719, 3.958, 10.988], [3.835, 8.199, 11.13], [3.11, 2.659, 9.789], [2.573, 0.771, 6.053], [4.541, 2.48, 7.188], [5.128, 10.182, 6.218], [2.394, 8.792, 11.541], [0.836, 4.054, 12.79], [8.702, 9.0, 11.694], [6.331, 4.61, 13.496], [6.727, 4.998, 10.158], [4.928, 8.643, 12.218], [2.397, 1.463, 12.328], [2.832, 4.204, 10.162], [1.847, 5.315, 12.414], [2.347, 10.496, 7.489], [3.22, 0.424, 13.262], [4.578, 6.407, 7.968], [9.413, 3.521, 10.256], [0.094, 3.921, 11.337], [6.476, 6.469, 10.652], [9.046, 2.007, 10.736], [7.896, 7.128, 8.136], [5.435, 1.147, 6.9], [3.135, 2.264, 6.392], [9.962, 4.317, 7.18], [7.994, 7.915, 12.637], [4.354, 2.448, 8.794], [2.32, 7.533, 7.878], [6.473, 6.124, 6.21], [8.878, 5.3, 6.457], [1.109, 0.936, 5.373], [4.117, 8.557, 9.578], [0.96, 6.769, 8.353], [9.624, 3.639, 8.627], [4.681, 8.892, 7.103], [5.628, 5.337, 7.36], [1.77, 1.953, 9.195], [3.78, 10.468, 5.294], [10.308, 8.828, 11.857], [1.774, 2.728, 13.087], [0.961, 9.89, 9.67], [5.561, 5.699, 21.305], [6.816, 2.197, 22.887], [8.297, 4.037, 18.1], [5.702, 2.297, 19.099], [8.284, 5.702, 21.492], [5.562, 2.198, 21.305], [5.524, 0.449, 23.262], [3.173, 7.385, 18.015], [5.522, 7.454, 23.261], [9.71, 0.471, 19.644], [1.635, 0.489, 19.2], [9.603, 5.673, 17.777], [0.269, 3.95, 23.253], [9.4, 7.45, 21.78], [1.663, 7.453, 19.423], [9.638, 7.423, 19.719], [7.192, 8.573, 16.968], [5.378, 8.403, 15.862], [0.452, 9.164, 15.98], [6.818, 9.196, 22.887], [1.621, 2.381, 17.365], [3.036, 2.2, 21.501], [5.564, 9.195, 21.303], [9.398, 3.95, 21.779], [0.27, 0.449, 23.254], [6.768, 0.471, 18.609], [8.286, 9.199, 21.493], [4.359, 3.892, 19.622], [6.296, 1.655, 15.152], [4.148, 7.452, 21.791], [3.635, 7.295, 15.923], [7.965, 7.448, 23.31], [2.71, 3.95, 23.313], [4.401, 7.444, 19.683], [5.522, 3.952, 23.262], [1.873, 9.038, 17.462], [7.963, 3.95, 23.305], [1.561, 9.199, 22.887], [9.606, 3.832, 19.639], [0.268, 7.45, 23.254], [4.59, 9.01, 17.708], [6.63, 9.643, 14.766], [5.754, 5.7, 19.254], [6.842, 2.86, 17.326], [0.375, 2.14, 19.084], [0.312, 5.694, 21.297], [10.271, 7.432, 15.38], [1.562, 5.698, 22.885], [6.817, 5.7, 22.886], [1.591, 3.99, 19.312], [4.464, 0.482, 19.624], [6.922, 7.573, 19.452], [9.399, 0.451, 21.781], [3.034, 9.202, 21.501], [2.71, 0.45, 23.316], [3.034, 5.701, 21.499], [0.309, 2.198, 21.299], [7.965, 0.448, 23.308], [4.15, 0.451, 21.792], [7.129, 5.708, 17.701], [8.391, 7.353, 18.114], [0.516, 9.273, 19.246], [5.816, 9.317, 19.261], [4.15, 3.952, 21.79], [9.788, 8.898, 17.683], [2.99, 3.99, 17.824], [3.162, 4.261, 15.747], [0.311, 9.195, 21.299], [8.282, 2.199, 21.493], [1.563, 2.199, 22.885], [2.708, 7.45, 23.314], [0.545, 5.735, 19.2], [1.705, 0.488, 15.449], [6.406, 7.024, 14.848], [1.877, 6.046, 15.228], [6.914, 3.946, 19.582], [1.796, 5.833, 17.451], [0.358, 4.385, 14.298], [0.246, 2.233, 15.369], [7.664, 0.777, 16.578], [1.866, 8.709, 14.406], [9.477, 2.425, 17.254], [4.349, 2.423, 17.511], [5.344, 3.556, 15.502], [1.102, 0.591, 11.908], [4.352, 5.644, 17.848], [9.458, 10.36, 15.445], [6.066, 6.736, 12.693], [7.009, 2.13, 12.393], [3.124, 0.525, 17.625], [8.264, 8.23, 14.792], [5.597, 0.512, 13.511]]}, "run_times": ["melt and quench of 2 cells with the learned potential PET-MAD, 64 runs (164 atoms): 2,762 to 4,802 s each on 4 vCPUs (AMD EPYC, Intel Xeon).", "r²SCAN relaxation in VASP, 128 runs (164 atoms): 996 to 7,577 s each on 16 vCPUs (AMD EPYC, Intel Xeon).", "HSE06 single point in VASP, 4 runs (164 atoms): 1,537 to 2,194 s each on 16 vCPUs (AMD EPYC, Intel Xeon)."]}